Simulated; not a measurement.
{"formula": "Cu2Al6O5(BO3)4", "space_group": "Cm", "property": "lattice thermal conductivity", "of": {"temperature_K": 300}, "method": {"name": "the phonons' Boltzmann equation with three-phonon, four-phonon and isotope scattering but none by spins, and wave-like tunnelling between branches, on forces from r²SCAN", "program": "The DFT code, phono3py 4.13 and FourPhonon 1.3, with our own scripts for the force constants", "known_error": "In our test of r²SCAN near 300 K on 44 crystals that are bonded in three dimensions, it lay typically 13% above single crystals' measured values and 50% above polycrystals', and one in ten was off by a factor of 2. None of those was a metal or a magnet, or held hydrogen."}, "notes": ["The crystal is taken as perfectly ordered, and any mixing of its elements on one kind of site, as in a solid solution, would usually lower the conductivity, and greatly if their masses differ widely.", "The conductivity is a mean over directions, for the perfect lattice as it is at 0 K, whether or not that survives to this temperature.", "The force constants were fitted to the forces in 70 randomly displaced supercells, with Born charges found by perturbation theory with PBEsol+U, on the crystal as relaxed in that, with a U of 7 eV on Cu.", "The strongest bonds set the cubic forces' share, which says little of a loosely held atom.", "The carriers' medians are weighted by the heat that each mode carries, and that of the free path needn't be the product of the other two. These medians follow whichever modes still carry the heat, so more scattering can raise them.", "Branches are counted from the lowest at each wavevector.", "The phonons' mesh has 210 wavevectors, and a listed mode's share of the heat is that of all its equivalent wavevectors together. The modes nearest Γ also stand for the longer waves that the mesh misses, so their shares, and those of the lowest frequencies, depend on the mesh.", "Tunnelling between branches is in the conductivity, and is left out of the shares of the heat and of the medians.", "An element's sites are numbered in the order in which the structure lists them.", "The heat capacity and the diffusivity too are the vibrations' alone.", "Wavevectors q are in the reciprocal axes of the conventional cell.", "The remaining notes are on the crystal's structure and ground state.", "r²SCAN can choose the wrong magnetic order, or give one to a crystal that really has none."], "caution": "The crystal's structure or ground state is in some doubt; see the notes after the results.", "structure": {"cell": {"a": 14.781, "b": 5.673, "c": 10.575, "beta": 134.33}, "sites": [["Cu", "2a", 0, 0, 0], ["Cu", "2a", 0.1571, 0, 0.9463], ["Al", "2a", 0.2129, 0, 0.3724], ["Al", "2a", 0.3706, 0, 0.319], ["Al", "4b", 0.4324, 0.251, 0.154], ["Al", "4b", 0.4403, 0.2484, 0.6641], ["B", "2a", 0.4194, 0, 0.8993], ["B", "2a", 0.6816, 0, 0.891], ["B", "2a", 0.6877, 0, 0.4194], ["B", "2a", 0.945, 0, 0.4176], ["O", "2a", 0.0433, 0, 0.2304], ["O", "2a", 0.2053, 0, 0.1961], ["O", "2a", 0.3346, 0, 0.1083], ["O", "2a", 0.3974, 0, 0.5162], ["O", "2a", 0.4261, 0, 0.775], ["O", "2a", 0.5592, 0, 0.2873], ["O", "2a", 0.8113, 0, 0.0342], ["O", "2a", 0.9412, 0, 0.5422], ["O", "2a", 0.9737, 0, 0.8003], ["O", "4b", 0.1148, 0.2952, 0.819], ["O", "4b", 0.2535, 0.2875, 0.4846], ["O", "4b", 0.417, 0.2046, 0.9647], ["O", "4b", 0.4442, 0.2883, 0.3512]], "relaxed_in": "r²SCAN", "starting_structure": "a calculated one from the Materials Project"}, "values": {"conductivity_W_per_m_K": 2.9, "conductivity_by_axis_W_per_m_K": {"a": 2.7, "b": 3.4, "c": 2.6}, "principal_conductivities_W_per_m_K": [2.5, 2.7, 3.4], "isotopically_pure_conductivity_W_per_m_K": 2.9, "conductivity_in_100_nm_grains_W_per_m_K": 2.1, "conductivity_by_axis_within_one_100_nm_grain_W_per_m_K": {"a": 1.7, "b": 2.8, "c": 1.7}, "frequency_below_which_heat_is_carried_in_100_nm_grains_cm-1": {"50%": 98, "90%": 501}, "percent_of_heat_by_the_lowest_three_branches_in_100_nm_grains": 50, "lattice_thermal_diffusivity_mm2_per_s": 1.3, "isochoric_heat_capacity_MJ_per_m3_K": 2.29, "heat_carriers": {"median_free_path_nm": 39, "median_speed_km_per_s": 4.5, "median_lifetime_ps": 9.5, "percent_of_heat_capacity_that_carries_half_the_heat": 0.2}, "frequency_below_which_heat_is_carried_cm-1": {"50%": 64, "90%": 389}, "percent_of_heat_by_frequency_cm-1": {"0 to 100": 68, "100 to 200": 8, "200 to 300": 8, "300 to 400": 7, "400 to 500": 3, "500 to 600": 4, "over 600": 2}, "percent_of_heat_by_branch": {"1": 27, "2": 34, "3": 6, "4": 3, "5": 1, "6": 1, "7 to 87": 28}, "modes_that_carry_the_most_heat": [{"branch": 1, "at": "q = (1/3, 0, −1/5)", "equivalent_wavevectors": 2, "frequency_cm-1": 39, "speed_km_per_s": 5.0, "lifetime_ps": 50, "percent_of_heat": 11.2}, {"branch": 2, "at": "q = (0, 1/7, 0)", "equivalent_wavevectors": 2, "frequency_cm-1": 44, "speed_km_per_s": 5.1, "lifetime_ps": 37, "percent_of_heat": 9.8}, {"branch": 1, "at": "q = (0, 0, 1/5)", "equivalent_wavevectors": 2, "frequency_cm-1": 46, "speed_km_per_s": 5.0, "lifetime_ps": 23, "percent_of_heat": 6.3}, {"branch": 2, "at": "q = (1/3, 0, −1/5)", "equivalent_wavevectors": 2, "frequency_cm-1": 39, "speed_km_per_s": 5.5, "lifetime_ps": 16, "percent_of_heat": 4.5}, {"branch": 1, "at": "q = (1/3, 0, 0)", "equivalent_wavevectors": 2, "frequency_cm-1": 38, "speed_km_per_s": 3.4, "lifetime_ps": 37, "percent_of_heat": 4.2}, {"branch": 2, "at": "q = (0, 1/7, 1/5)", "equivalent_wavevectors": 4, "frequency_cm-1": 64, "speed_km_per_s": 4.8, "lifetime_ps": 10, "percent_of_heat": 4.1}, {"branch": 2, "at": "q = (1/3, 0, −2/5)", "equivalent_wavevectors": 2, "frequency_cm-1": 65, "speed_km_per_s": 4.7, "lifetime_ps": 21, "percent_of_heat": 3.8}, {"branch": 2, "at": "q = (1/3, 0, 0)", "equivalent_wavevectors": 2, "frequency_cm-1": 52, "speed_km_per_s": 4.7, "lifetime_ps": 15, "percent_of_heat": 3.3}], "heat_capacity_weighted_anharmonic_linewidth_percent_of_frequency": 3.7, "cubic_forces_at_classical_thermal_displacements_percent_of_harmonic": 12, "four_phonon_percent_of_heat_carrying_phonons_scattering": 12, "tunnelling_percent_of_conductivity": 22}, "ground_state": {"method": "r²SCAN", "program": "dft", "energy_above_hull_meV_per_atom": 15, "magnetic_order": "antiferromagnetic"}, "notes_on_the_results": {"notes": ["The direction of the lowest principal value lies 8° from the normal to a and b.", "The forces are those of the antiferromagnetic state that was calculated, at 0 K. Its spins then have less symmetry than the crystal, so the fit averages the force constants over their domains, and misses the harmonic forces by 0.3%. Heat that the spins carry is left out, and so is their scattering of phonons. That scattering would lower the lattice's part, above all where the spins are disordered. In our test at 300 K, MnF₂, MnO and MnTe, and NiO and Fe₂O₃ with a U, came out at 0.7 to 1.4 times their measured conductivities, but Cr₂O₃ at 3.4 times.", "The conductivity would be 15% higher without four-phonon scattering, and unchanged in the relaxation-time approximation.", "Our own correction for the longest sound waves, which phono3py's mesh samples poorly, gives 17% of the conductivity.", "The grains' walls are taken to scatter every phonon. The conductivity in grains includes 0.63 W/(m K) of tunnelling, which was calculated again with the walls' scattering added to the modes' widths. The values by axis within one grain include tunnelling.", "Tunnelling isn't calculated again for the mean values without four-phonon scattering and with one isotope of each element, but is held at 0.62 W/(m K).", "By the fitted force constants, the lowest optical mode at Γ is 73 cm⁻¹, with 78% of its kinetic energy on Cu (42% on Cu2 and 35% on Cu1) and 13% on O; and the lowest mode of the waves that double the cell, at q = (1/2, 1/2, 0), is 36 cm⁻¹, with 91% of its kinetic energy on Cu (49% on Cu2 and 41% on Cu1). Under 40 cm⁻¹ the fit can be off by tens of cm⁻¹, and can hide a weak instability. A mode can be low because its atoms are heavy, so these shares needn't show which atom is held most loosely.", "A separate calculation of its harmonic spectrum, by frozen waves, found no imaginary mode at its own wavevectors.", "The remaining notes are on the crystal's structure and ground state.", "Without a U, the gap in r²SCAN of a compound with moments on an open d shell can be several times too narrow."]}, "run_times": {"this_property": ["Drawing of randomly displaced supercells: 11 s on 4 vCPUs (Intel Xeon).", "r²SCAN single point, 74 runs (spin-polarised): from 37 s (174 atoms, 4 k-points) to 5.0 min (290 atoms, 4 k-points) on 16 vCPUs, summing to 1.9 h.", "PBEsol+U single point, 3 runs (58 atoms, spin-polarised): from 19 s (18 k-points) to 43 s (72 k-points) on 16 vCPUs (AMD EPYC), summing to 98 s.", "PBEsol+U search for the lowest filling of the orbitals (58 atoms, 6 k-points, spin-polarised, light settings): 50 s on 4 vCPUs (AMD EPYC).", "PBEsol+U relaxation (58 atoms, 18 k-points, spin-polarised, 5 steps): 40 s on 16 vCPUs (AMD EPYC).", "PBEsol+U single point with band energies, 2 runs (58 atoms, 72 k-points, spin-polarised): 86 s (bands at 39 k-points) and 2.3 min (bands at 91 k-points) on 16 vCPUs (AMD EPYC).", "PBEsol+U DFPT permittivity and Born charges with their ground state (58 atoms, 36 k-points, further k-points of its own for the field's response, spin-polarised): 2.4 min on 16 vCPUs (AMD EPYC).", "phono3py and FourPhonon, phonon Boltzmann transport with three-phonon scattering and randomly sampled four-phonon processes, after a fit of force constants to given forces (29 atoms, 210 three-phonon q-points): 22 min on 32 vCPUs (Intel Xeon).", "Together these used 45 vCPU-hours."]}}